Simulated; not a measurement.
{"formula": "Ta2CrSi6", "space_group": "C222", "property": "relaxed structure and formation energy", "method": {"name": "r²SCAN", "program": "dft", "known_error": "On magnetic metals in our tests, it missed measured formation enthalpies by 0.08 eV per atom and volumes by 2% on average. Its competing phases and elements may have used any of our builds. Put on one zero, their energies agreed within 0.13 meV per atom in nine of ten, but about one magnetic run in fifty ended in another state."}, "notes": ["A learned potential took the relaxation's first steps, and DFT finished it. No distortion of lower symmetry was looked for, except any that an order of spins or orbitals brings, so the crystal may be unstable against one.", "The values with spin–orbit coupling rest on a further run, with no atom moved and the spins started along c. All the others leave it out.", "The hull is built from a list of measured and predicted phases of these elements, in the same method. Most of those were relaxed by a learned potential and then loosely by DFT, which in a few left the potential's cell as it was.", "In our tests the cohesive energies of 22 transition metals missed by 0.4 eV per atom on average, and a compound carries its elements' errors in proportion.", "The states at the Fermi level are averaged over about 0.1 eV.", "A label such as Si1 counts that element's sites, in the structure's order.", "The formation energy is relative to bcc Ta, antiferromagnetic bcc Cr and diamond Si.", "Our list of phases has no other structure of this formula, so none was compared.", "The relaxed crystal is itself among the listed phases, one from the Materials Project.", "r²SCAN puts the magnetic metals Cr, Fe and Co too low in energy beside many of their compounds, so one that has been made can seem unstable, most of all where that element is among its competing phases. In our tests, the formation energies of CoSb, Co₂P, Zr₂Co, HfCo₂, FeGe, FeSi and Cr₃Si lay about 0.1 to 0.2 eV per atom above measured ones, but those of Pt's alloys with Cr or Fe (CrPt₃, FePt, FePt₃ and Fe₃Pt) lay about as far below.", "r²SCAN can give a metal moments that are too large, or that the real one lacks, and can choose the wrong order."], "values": {"formation_energy_eV_per_atom": -0.33, "energy_above_hull_meV_per_atom": 66, "cohesive_energy_eV_per_atom": 5.6, "band_gap_eV": 0.0, "states_at_fermi_level_per_eV_per_atom": 0.15, "unenhanced_sommerfeld_coefficient_mJ_per_K2_per_mol_of_atoms": 0.36, "density_g_per_cm3": 7.84, "volume_Å3_per_atom": 13.7, "magnetic_order": "antiferromagnetic", "kind_of_order_is_decided_in_this_method": true, "net_moment_μB_per_formula_unit": 0.0, "formation_energy_with_spin_orbit_eV_per_atom": -0.327, "band_gap_with_spin_orbit_eV": 0.0, "states_at_fermi_level_with_spin_orbit_per_eV_per_atom": 0.15, "dimensions_of_bonding": 3, "is_polar": false, "nearest_neighbours_Å": {"Si–Si": 2.49, "Cr–Si": 2.51, "Ta–Si": 2.57}, "neighbours": {"Ta": "10 Si at 2.57 to 2.73 Å, 2 Ta at 3.17 Å and 2 Cr at 3.20 Å", "Cr": "10 Si (4 at 2.51, 4 at 2.65 and 2 at 2.82 Å) and 4 Ta at 3.20 Å", "Si1": "5 Si (2 at 2.49, 1 at 2.56 and 2 at 2.78 Å), 2 Ta at 2.57 Å and 3 Cr (2 at 2.65 and 1 at 2.82 Å)", "Si2": "5 Si at 2.49 to 2.83 Å, 1 Cr at 2.51 Å and 4 Ta at 2.62 to 2.73 Å"}, "lowest_mixture_of_other_formulas": [{"formula": "TaSi2", "space_group": "P6_422", "share_of_atoms": 0.667, "formation_energy_eV_per_atom": -0.46, "structure_is_from": "the Materials Project"}, {"formula": "CrSi2", "space_group": "I4/mmm", "share_of_atoms": 0.333, "formation_energy_eV_per_atom": -0.267, "structure_is_from": "the Materials Project"}], "energy_above_that_mixture_meV_per_atom": 66}, "structure": {"cell": {"a": 4.634, "b": 8.21, "c": 6.481}, "sites": [["Ta", "4k", 0.25, 0.25, 0.6671], ["Cr", "2a", 0, 0, 0], ["Si", "4g", 0, 0.3441, 0], ["Si", "8l", 0.2455, 0.4222, 0.3274]], "relaxed_in": "r²SCAN", "before_relaxation": {"source": "a calculated one from the Alexandria database", "space_group": "C222", "cell": {"a": 4.66, "b": 8.242, "c": 6.498}, "sites": [["Ta", "4k", 0.25, 0.25, 0.6641], ["Cr", "2a", 0, 0, 0], ["Si", "4g", 0, 0.3407, 0], ["Si", "8l", 0.2461, 0.4229, 0.3251]]}}, "notes_on_the_results": {"notes": ["The CrSi₂ in the mixture lies 21 meV per atom below a measured form, which is in space group P6_422 (COD 1532201).", "It has no gap, as the valence and conduction bands overlap, by at least 0.60 eV.", "With spin–orbit coupling it has no gap, as the valence and conduction bands overlap by at least 0.57 eV. Without it there is none, as they overlap by at least 0.60 eV. The two overlaps come from different k-points, so a change in them needn't all be the coupling's."]}, "run_times": {"relaxation_and_ground_state": ["The learned potential PET-OMat, first guess at the structure, which DFT may not use (9 atoms): 10 s on 4 vCPUs (AMD EPYC).", "r²SCAN single point, 7 runs (9 atoms): from 9 s (320 k-points, light settings) to 18 s (384 k-points, spin-polarised, light settings) on 4 vCPUs (AMD EPYC), summing to 97 s.", "r²SCAN single point, 10 runs (spin-polarised): from 10 s (18 atoms, 120 k-points, light settings) to 23 s (18 atoms, 150 k-points, light settings) on 16 vCPUs (AMD EPYC), summing to 2.8 min.", "r²SCAN relaxation, 2 runs (spin-polarised, 6 steps): 13 s (9 atoms, 320 k-points) and 35 s (18 atoms, 192 k-points) on 16 vCPUs (AMD EPYC).", "r²SCAN single point with band energies, 3 runs (18 atoms, 384 k-points, spin-polarised): from 28 s (bands at 161 k-points) to 32 s (bands at 11 k-points) on 16 vCPUs (AMD EPYC), summing to 91 s.", "r²SCAN single point with density of states (18 atoms, 128 k-points, 1,024-point k-mesh for the density of states, spin-polarised): 38 s on 16 vCPUs (AMD EPYC).", "r²SCAN+SOC single point with density of states (18 atoms, 128 k-points, 1,024-point k-mesh for the density of states): 2.0 min on 16 vCPUs (AMD EPYC).", "r²SCAN+SOC single point with band energies (18 atoms, 128 k-points, bands at 13 k-points): 40 s on 16 vCPUs (AMD EPYC).", "Together these used 2.4 vCPU-hours."]}}